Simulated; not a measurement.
{"formula": "TiMnFeSb", "space_group": "F-43m", "property": "plasma frequency and Fermi velocity", "method": {"name": "r²SCAN", "program": "The DFT code and BoltzTraP2 26.3.1", "known_error": "In our tests on 28 metals, its plasma frequencies missed the measured ones by 13% in the median and were mostly too high, most of all in the magnets Fe and FeSn, at 1.7 and 2.6 times the measured."}, "notes": ["BoltzTraP2 interpolated the bands from 120 irreducible k-points. The sums over the Fermi surface are at 300 K, without spin–orbit coupling. The plasma frequency is Drude's, unscreened. All electrons are taken to have one mean free path λ, which isn't calculated. Correlations that make electrons heavier are left out.", "These are the figures of the magnetic order that is given, and can change much with that order.", "The remaining notes are on the crystal's structure and ground state.", "r²SCAN puts the magnetic metals Cr, Fe and Co too low in energy beside many of their compounds, so one that has been made can seem unstable, most of all where that element is among its competing phases.", "r²SCAN can give a metal moments that are too large, or that the real one lacks, and can choose the wrong order."], "values": {"plasma_frequency_eV": 3.28, "rms_fermi_velocity_1e5_m_per_s": 2.6, "resistivity_times_mean_free_path_1e-16_ohm_m2": 14.7, "spin_polarisation_of_current_percent": 18}, "structure": {"cell": {"a": 6.253}, "sites": [["Ti", "4a", 0, 0, 0], ["Mn", "4c", 0.25, 0.25, 0.25], ["Fe", "4d", 0.75, 0.75, 0.75], ["Sb", "4b", 0.5, 0.5, 0.5]], "relaxed_in": "r²SCAN", "starting_structure": "a calculated one from the Open Quantum Materials Database"}, "ground_state": {"method": "r²SCAN", "program": "dft", "energy_above_hull_meV_per_atom": 170, "magnetic_order": "ferrimagnetic"}, "notes_on_the_results": {"notes": ["The mean plasma frequency is 2.52 eV for the majority spin and 2.10 eV for the minority spin, which add in squares. In these sums the two spins have 0.12 and 0.81 states per eV and atom, with root-mean-square velocities of 5.63 and 1.78 × 10⁵ m/s. With one relaxation time, the current's spin polarisation is 18%, in favour of the majority spin."]}, "run_times": {"this_property": ["r²SCAN single point with band energies, 2 runs (4 atoms, 15×15×15 k-mesh, spin-polarised): 24 s (bands at 56 k-points) and 28 s (bands at 120 k-points) on 4 vCPUs (AMD EPYC).", "r²SCAN single point with band energies (4 atoms, 15×15×15 k-mesh, bands at 320 k-points, spin-polarised): 18 s on 16 vCPUs (AMD EPYC).", "BoltzTraP2, band interpolation and Boltzmann transport, 2 runs (4 atoms, 5 bands): 11 s (56 irreducible k-points) and 11 s (120 irreducible k-points) on 4 vCPUs (AMD EPYC).", "Together these used 9.7 vCPU-minutes."]}}